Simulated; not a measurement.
{"formula": "La3Pd4Sn6", "space_group": "Pnma", "property": "relaxed structure and formation energy", "method": {"name": "r²SCAN", "program": "dft", "known_error": "On alloys and other crystals with few anions or none in our tests, it missed measured formation enthalpies by 0.05 eV per atom and volumes by 1.5% on average. Its competing phases and elements may have used any of our builds. Put on one zero, their energies agreed within 0.13 meV per atom in nine of ten, but about one magnetic run in fifty ended in another state."}, "notes": ["The values with spin–orbit coupling rest on a further run, with no atom moved. All the others leave it out.", "The hull is built from a list of measured and predicted phases of these elements, in the same method. Most of those were relaxed by a learned potential and then loosely by DFT, which in a few left the potential's cell as it was.", "In our tests the cohesive energies of 22 transition metals missed by 0.4 eV per atom on average, and a compound carries its elements' errors in proportion.", "The states at the Fermi level are averaged over about 0.1 eV.", "A label such as La1 counts that element's sites, in the structure's order.", "The formation energy is relative to double hcp La, fcc Pd (ferromagnetic in r²SCAN, unlike the real metal; the moments lower that metal by about 10 meV per Pd atom) and grey Sn.", "Our list of phases has no other structure of this formula, so none was compared.", "r²SCAN puts grey tin, the reference for Sn, about 0.1 eV per atom too far below white tin, the metal (against the real difference in Mehl et al., arXiv:2010.07168). So a metal's formation energy can be about 0.1 eV too high for each Sn atom, as our fit to measured intermetallics also finds, with a wide scatter. That changes its energy above the hull only where elemental Sn is a competing phase."], "structure": {"cell": {"a": 17.005, "b": 4.666, "c": 15.724}, "sites": [["La", "4c", 0.1173, 0.25, 0.2481], ["La", "4c", 0.1489, 0.25, 0.9824], ["La", "4c", 0.3587, 0.25, 0.117], ["Pd", "4c", 0.2094, 0.25, 0.4721], ["Pd", "4c", 0.2166, 0.25, 0.7666], ["Pd", "4c", 0.4529, 0.25, 0.5997], ["Pd", "4c", 0.4876, 0.25, 0.8803], ["Sn", "4c", 0.0529, 0.25, 0.4616], ["Sn", "4c", 0.0562, 0.25, 0.769], ["Sn", "4c", 0.2931, 0.25, 0.6195], ["Sn", "4c", 0.3121, 0.25, 0.3352], ["Sn", "4c", 0.3282, 0.25, 0.8939], ["Sn", "4c", 0.4746, 0.25, 0.4166]], "relaxed_in": "r²SCAN", "before_relaxation": {"source": "a calculated one from the Materials Project", "space_group": "Pnma", "cell": {"a": 17.115, "b": 4.685, "c": 15.845}, "sites": [["La", "4c", 0.1159, 0.25, 0.2486], ["La", "4c", 0.1493, 0.25, 0.9828], ["La", "4c", 0.3584, 0.25, 0.118], ["Pd", "4c", 0.2093, 0.25, 0.4746], ["Pd", "4c", 0.2174, 0.25, 0.7665], ["Pd", "4c", 0.4522, 0.25, 0.5997], ["Pd", "4c", 0.4887, 0.25, 0.8787], ["Sn", "4c", 0.0524, 0.25, 0.4617], ["Sn", "4c", 0.0571, 0.25, 0.7701], ["Sn", "4c", 0.2937, 0.25, 0.6204], ["Sn", "4c", 0.3109, 0.25, 0.3367], ["Sn", "4c", 0.3288, 0.25, 0.8943], ["Sn", "4c", 0.4742, 0.25, 0.4177]]}}, "values": {"formation_energy_eV_per_atom": -0.867, "energy_above_hull_meV_per_atom": 0, "cohesive_energy_eV_per_atom": 4.54, "band_gap_eV": 0.0, "states_at_fermi_level_per_eV_per_atom": 0.41, "unenhanced_sommerfeld_coefficient_mJ_per_K2_per_mol_of_atoms": 0.96, "density_g_per_cm3": 8.28, "volume_Å3_per_atom": 24.0, "magnetic_order": "none", "formation_energy_with_spin_orbit_eV_per_atom": -0.865, "band_gap_with_spin_orbit_eV": 0.0, "states_at_fermi_level_with_spin_orbit_per_eV_per_atom": 0.41, "dimensions_of_bonding": 3, "is_polar": false, "nearest_neighbours_Å": {"Pd–Sn": 2.62, "La–Sn": 3.31, "La–Pd": 3.36}, "neighbours": {"La1": "9 Sn at 3.40 to 3.77 Å and 6 Pd (2 at 3.51, 2 at 3.60 and 2 at 3.67 Å)", "La2": "9 Sn at 3.31 to 3.71 Å and 6 Pd (2 at 3.36, 2 at 3.44 and 2 at 3.58 Å)", "La3": "6 Pd (2 at 3.46, 2 at 3.50 and 2 at 3.55 Å) and 9 Sn at 3.48 to 3.70 Å", "Pd1 and Pd4": "5 Sn at 2.62 to 2.77 Å and 4 La at 3.36 to 3.60 Å", "Pd2": "5 Sn at 2.62 to 2.76 Å and 5 La (2 at 3.55, 1 at 3.58 and 2 at 3.67 Å)", "Pd3": "5 Sn at 2.65 to 2.90 Å and 5 La (2 at 3.44, 2 at 3.51 and 1 at 3.58 Å)", "Sn1 and Sn5": "4 Pd at 2.67 to 2.76 Å, 4 Sn at 3.18 to 3.46 Å and 4 La at 3.35 to 3.70 Å", "Sn2": "3 Pd (1 at 2.62, 1 at 2.71 and 1 at 2.73 Å), 4 Sn (2 at 3.33 and 2 at 3.40 Å) and 5 La (2 at 3.64, 1 at 3.71 and 2 at 3.77 Å)", "Sn3": "3 Pd (1 at 2.65, 1 at 2.72 and 1 at 2.73 Å) and 6 La (2 at 3.33, 2 at 3.44 and 2 at 3.48 Å)", "Sn4": "3 Pd (2 at 2.62 and 1 at 2.77 Å), 5 Sn (1 at 3.05, 2 at 3.40 and 2 at 3.46 Å) and 4 La (2 at 3.35, 1 at 3.52 and 1 at 3.58 Å)", "Sn6": "3 Pd (2 at 2.65 and 1 at 2.90 Å), 3 Sn (1 at 3.05 and 2 at 3.33 Å) and 4 La (2 at 3.31, 1 at 3.36 and 1 at 3.55 Å)"}, "lowest_mixture_of_other_formulas": [{"formula": "LaPdSn2", "space_group": "Cmcm", "share_of_atoms": 0.615, "formation_energy_eV_per_atom": -0.85, "structure_is_from": "the Materials Project"}, {"formula": "LaPd2Sn2", "space_group": "P4/nmm", "share_of_atoms": 0.385, "formation_energy_eV_per_atom": -0.861, "structure_is_by_analogy": true}], "energy_above_that_mixture_meV_per_atom": -13}, "notes_on_the_results": {"notes": ["DFT reaches this structure both by itself and after a learned potential has taken the relaxation's first steps. No distortion of lower symmetry was looked for, except any that an order of spins or orbitals brings, so the crystal may be unstable against one.", "The relaxed crystal is itself among the listed phases, one from the Materials Project, and the Materials Project or the COD lists a sample in its space group.", "No lower state came from starting with parallel spins."]}, "run_times": {"relaxation_and_ground_state": ["The learned potential PET-MAD, first guess at the structure, which DFT may not use (52 atoms): 16 s on 4 vCPUs (AMD EPYC).", "r²SCAN single point, 6 runs (52 atoms): from 16 s (28 k-points, light settings) to 64 s (108 k-points) on 16 vCPUs (AMD EPYC), summing to 3.8 min.", "r²SCAN relaxation, 2 runs (52 atoms): 24 s (12 k-points, 4 steps) and 76 s (32 k-points, 6 steps) on 16 vCPUs (AMD EPYC).", "r²SCAN single point with band energies (52 atoms, 40 k-points, bands at 74 k-points): 2.4 min on 16 vCPUs (AMD EPYC).", "r²SCAN single point with density of states (52 atoms, 24 k-points, 192-point k-mesh for the density of states): 1.7 min on 16 vCPUs (AMD EPYC).", "r²SCAN+SOC single point with density of states (52 atoms, 24 k-points, 192-point k-mesh for the density of states): 5.4 min on 16 vCPUs (AMD EPYC).", "Together these used 4.0 vCPU-hours."]}}